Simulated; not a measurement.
{"formula": "La3NTe3", "space_group": "C2/m", "property": "phonon spectrum", "method": {"name": "harmonic phonons by finite displacements in r²SCAN+rVV10", "program": "Our DFT code for the forces and phonopy 4.13 for the interpolation, with our own scripts for the force constants and sums", "known_error": "In our tests of r²SCAN, 11 of 136 crystals with a measured structure had an imaginary mode, and in 7 crystals whose lowest mode was at 20i to 73i cm⁻¹, VASP's lay within 9 cm⁻¹ of it."}, "notes": ["The force constants are from frozen waves at 6 distinct wavevectors, on a superlattice that is at least 15 Å across.", "The LO–TO splitting is from Born charges and ε∞ found by perturbation theory in our DFT code with r²SCAN.", "The optical frequencies at Γ are without the shift of the longitudinal modes.", "The zone's boundary is listed only where a wave doubles the cell.", "The dispersion's lines are in the reciprocal axes of the conventional cell, and run from Γ up to the wave that doubles the primitive cell. A point with * is interpolated, which is least sure for the lowest branches, and can make a real mode imaginary. At ζ = 0 the longitudinal modes have their shift for that direction.", "A negative frequency is an imaginary one.", "Wavevectors q are in the reciprocal axes of the conventional cell. After ≡ comes the shortest equivalent one.", "The values leave out spin–orbit coupling.", "The remaining notes are on the crystal's structure and ground state.", "The gap in r²SCAN+rVV10 is typically 20 to 30% too narrow, by our tests."], "caution": "Some of these results are doubtful; see the notes after them.", "structure": {"cell": {"a": 8.797, "b": 13.007, "c": 7.905, "beta": 102.78}, "sites": [["La", "4i", 0.1031, 0, 0.3371], ["La", "8j", 0.2049, 0.3555, 0.2197], ["N", "4i", 0.1691, 0, 0.6508], ["Te", "4g", 0, 0.1633, 0], ["Te", "4h", 0, 0.2525, 0.5], ["Te", "4i", 0.3895, 0, 0.1541]], "relaxed_in": "r²SCAN+rVV10", "starting_structure": "a calculated one from the Alexandria database"}, "values": {"has_imaginary_modes": true, "most_imaginary_frequency_cm-1": -11, "most_imaginary_at": "q = (1, 0, 0) ≡ (0, 1, 0)", "highest_frequency_cm-1": 503, "optical_frequencies_at_gamma_cm-1": [22, 39, 59, 59, 60, 61, 65, 75, 76, 77, 83, 85, 87, 88, 94, 97, 98, 101, 102, 109, 111, 111, 112, 117, 122, 125, 125, 141, 143, 149, 159, 182, 200, 280, 379, 389, 440, 442, 446], "highest_longitudinal_frequency_at_gamma_cm-1": 503, "frequencies_at_zone_boundary_cm-1": {"q = (1, 0, 0) ≡ (0, 1, 0)": [-11, 29, 42, 46, 49, 51, 60, 64, 67, 68, 71, 71, 80, 84, 88, 88, 91, 92, 95, 98, 100, 105, 106, 109, 112, 113, 115, 120, 122, 131, 138, 142, 157, 165, 183, 200, 279, 377, 393, 441, 455, 489], "q = (1, 0, 1/2) ≡ (0, 1, 1/2)": [-10, 40, 41, 45, 48, 54, 56, 57, 59, 60, 72, 81, 83, 84, 87, 88, 92, 95, 97, 98, 102, 102, 103, 106, 111, 115, 116, 122, 125, 128, 135, 137, 149, 162, 191, 196, 284, 386, 408, 440, 455, 470], "q = (1/2, 1/2, 1/2)": [22, 39, 43, 44, 48, 49, 59, 66, 66, 72, 73, 75, 83, 84, 86, 88, 92, 93, 94, 96, 98, 102, 105, 108, 113, 115, 117, 120, 122, 127, 134, 137, 147, 165, 184, 204, 279, 385, 401, 446, 459, 465], "q = (0, 0, 1/2)": [27, 32, 33, 44, 47, 50, 62, 68, 70, 70, 72, 74, 77, 81, 85, 90, 92, 93, 95, 97, 98, 102, 104, 105, 108, 108, 118, 126, 130, 130, 137, 141, 148, 163, 186, 199, 283, 379, 440, 443, 444, 446], "q = (1/2, 1/2, 0)": [28, 35, 38, 48, 50, 51, 57, 66, 66, 71, 73, 77, 77, 84, 85, 87, 91, 94, 96, 96, 100, 103, 104, 105, 107, 113, 115, 117, 126, 133, 136, 143, 151, 165, 188, 200, 283, 386, 411, 441, 457, 462]}, "dispersion_cm-1": {"(ζ, 0, 0)": {"ζ = 0": [0, 0, 0, 22, 39, 59, 60, 61, 63, 65, 76, 77, 77, 84, 85, 87, 88, 94, 97, 98, 101, 103, 109, 111, 111, 117, 121, 122, 125, 125, 143, 149, 159, 161, 182, 200, 280, 385, 440, 442, 442, 446], "ζ = 1/2*": [21, 36, 41, 47, 52, 55, 59, 60, 65, 67, 71, 79, 80, 82, 86, 90, 92, 94, 95, 98, 99, 100, 103, 106, 108, 111, 116, 121, 128, 133, 134, 139, 151, 165, 190, 200, 283, 386, 415, 444, 453, 459], "ζ = 1": [-11, 29, 42, 46, 49, 51, 60, 64, 67, 68, 71, 71, 80, 84, 88, 88, 91, 92, 95, 98, 100, 105, 106, 109, 112, 113, 115, 120, 122, 131, 138, 142, 157, 165, 183, 200, 279, 377, 393, 441, 455, 489]}, "(0, ζ, 0)": {"ζ = 0": [0, 0, 0, 22, 49, 59, 59, 60, 61, 65, 75, 76, 77, 83, 87, 87, 88, 94, 98, 101, 102, 106, 109, 111, 112, 117, 122, 125, 125, 132, 141, 144, 149, 159, 182, 200, 280, 379, 389, 440, 442, 503], "ζ = 1/2*": [12, 22, 32, 39, 47, 52, 57, 61, 64, 64, 73, 73, 80, 84, 86, 88, 90, 94, 96, 100, 104, 104, 106, 110, 112, 115, 119, 123, 124, 126, 141, 143, 155, 162, 182, 200, 280, 378, 391, 441, 449, 496], "ζ = 1": [-11, 29, 42, 46, 49, 51, 60, 64, 67, 68, 71, 71, 80, 84, 88, 88, 91, 92, 95, 98, 100, 105, 106, 109, 112, 113, 115, 120, 122, 131, 138, 142, 157, 165, 183, 200, 279, 377, 393, 441, 455, 489]}, "(0, 0, ζ)": {"ζ = 0": [0, 0, 0, 22, 39, 59, 60, 60, 61, 65, 76, 76, 77, 85, 86, 87, 88, 94, 97, 98, 101, 102, 111, 111, 111, 117, 122, 124, 125, 136, 143, 145, 149, 159, 182, 200, 280, 379, 440, 442, 446, 447], "ζ = 1/4*": [14, 21, 34, 38, 39, 51, 57, 63, 66, 69, 74, 75, 78, 84, 86, 88, 88, 92, 96, 98, 100, 102, 109, 110, 110, 111, 122, 125, 127, 137, 138, 139, 150, 161, 184, 200, 282, 379, 440, 443, 445, 446], "ζ = 1/2": [27, 32, 33, 44, 47, 50, 62, 68, 70, 70, 72, 74, 77, 81, 85, 90, 92, 93, 95, 97, 98, 102, 104, 105, 108, 108, 118, 126, 130, 130, 137, 141, 148, 163, 186, 199, 283, 379, 440, 443, 444, 446]}}, "density_of_states": {"bin_width_cm-1": 25, "percent_of_modes": [2, 10, 15, 22, 19, 10, 4, 3, 1, 0, 0, 2, 0, 0, 0, 3, 2, 3, 3, 1], "percent_imaginary": 0.1}, "mean_frequency_cm-1": null, "zero_point_energy_meV_per_atom": null, "vibrational_entropy_J_per_K_mol_atoms": null, "isochoric_heat_capacity_J_per_K_mol_atoms": null}, "ground_state": {"method": "r²SCAN+rVV10", "program": "our DFT code", "energy_above_hull_meV_per_atom": 32, "magnetic_order": "none"}, "notes_on_the_results": {"notes": ["There are imaginary modes at 2 of the 6 wavevectors that were calculated. The lowest calculated mode is 11i cm⁻¹ at the zone-boundary point q = (1, 0, 0) ≡ (0, 1, 0). It has 51% of its kinetic energy on La and 49% on Te. Te moves furthest. So the crystal would probably distort at 0 K, unless zero-point motion prevents it. Heat can make such a structure stable, which harmonic phonons can't show.", "The sums over the modes don't count as values, since they need every mode to be real. With every imaginary mode taken as a real one of the same size, the sums over the zone give a mean frequency of 140 cm⁻¹, a zero-point energy of 26.1 meV per atom, and at 298 K an entropy of 42.1 and a heat capacity of 23.5 J/(K·mol of atoms). The lowest gap in the spectrum runs from 169 to 182 cm⁻¹."]}, "run_times": {"this_property": ["Our DFT code, r²SCAN+rVV10 single point, 106 runs: from 11 s (14 atoms, 4×4×4 k-mesh) to 52 s (28 atoms, 32 k-points) on 16 vCPUs, summing to 60 min.", "Our DFT code, r²SCAN DFPT permittivity and Born charges with their ground state (14 atoms, 36 k-points, further k-points of its own for the field's response): 47 s on 16 vCPUs (AMD EPYC).", "phonopy, phonon spectrum and thermal properties from given force constants (14 atoms): 6 s on 4 vCPUs (Intel Xeon).", "phonopy, phonon density of states from given force constants (14 atoms): 2 s on 4 vCPUs (Intel Xeon).", "phonopy, phonon dispersion from given force constants (14 atoms): 1 s on 4 vCPUs (Intel Xeon).", "Together these used 16 vCPU-hours."]}}